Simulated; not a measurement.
{"formula": "Ba3Sr3AuIn2", "space_group": "P-62m", "property": "electric field gradients and quadrupole couplings", "method": {"name": "r²SCAN", "program": "dft", "known_error": "These runs use the DFT code's usual PAW data, as the ground state did."}, "notes": ["The gradients are for atoms at rest. Vzz is the tensor's principal value of largest size. A coupling is the size of eQVzz/h, for the isotope's tabulated quadrupole moment Q (Stone, IAEA, INDC(NDS)-0833, 2021).", "Spin–orbit coupling is left out, which can move the gradients at and beside Au and In. In our tests it moved some heavy elements' by next to nothing, and Bi's in Bi₂Se₃ by over half.", "The remaining notes are on the crystal's structure and ground state.", "r²SCAN can give a metal moments that are too large, or that the real one lacks, and can choose the wrong order."], "caution": "Some of these results are doubtful; see the notes after them.", "values": {"sites": {"Ba": {"Vzz_1e21_V_per_m2": 9.67, "asymmetry": 0.66, "isotope": "137Ba", "quadrupole_coupling_size_MHz": 55.2, "highest_NQR_line_MHz": 29.5}, "Sr": {"Vzz_1e21_V_per_m2": -1.79, "asymmetry": 0.35, "isotope": "87Sr", "quadrupole_coupling_size_MHz": 13.2, "highest_NQR_line_MHz": 2.17}, "Au": {"Vzz_1e21_V_per_m2": 18.4, "asymmetry": 0.0, "Vzz_axis": "along c", "isotope": "197Au", "quadrupole_coupling_size_MHz": 243, "highest_NQR_line_MHz": 122}, "In": {"Vzz_1e21_V_per_m2": 17.4, "asymmetry": 0.0, "isotope": "115In", "quadrupole_coupling_size_MHz": 325, "highest_NQR_line_MHz": 54.1}}}, "structure": {"cell": {"a": 9.693, "c": 4.645}, "sites": [["Ba", "3f", 0.4152, 0, 0], ["Sr", "3g", 0.7611, 0, 0.5], ["Au", "1a", 0, 0, 0], ["In", "2d", "1/3", "2/3", 0.5]], "relaxed_in": "r²SCAN", "starting_structure": "a calculated one from the Alexandria database"}, "ground_state": {"method": "r²SCAN", "program": "dft", "energy_above_hull_meV_per_atom": 67, "magnetic_order": "ferromagnetic", "kind_of_order_is_decided_in_this_method": false}, "notes_on_the_results": {"notes": ["The gradient at Au is less sure than the known error says. Those of linear gold(I) were 11 to 38% too small, and those of square-planar gold(III) up to 1.9 mm/s off, most of all where the measured one is near zero.", "At Ba, Sr and In, a coarser mesh of k-points may change the gradient by up to a quarter, or by 0.04 × 10²¹ V/m² where it is small.", "The gradients are those of the magnetic state, whose order, uneven filling of the orbitals or slight distortion can give a site a gradient or an asymmetry that the structure's symmetry forbids. Where it makes a site's atoms differ, the largest is given. Vzz runs from −1.79 to −1.70 at Sr and from +13.9 to +17.4 at In. An NQR line leaves out the hyperfine field of that order, which would split it.", "The remaining notes are on the crystal's structure and ground state.", "In its magnetic order, a distortion shifts atoms by up to 0.01 Å, which is averaged out in the structure that is given.", "Spin–orbit coupling takes the ground state's density of states at the Fermi level from 0.52 to 0.62 per eV per atom."]}, "run_times": {"this_property": ["r²SCAN single point with electric field gradients (18 atoms, 7×7×7 k-mesh, spin-polarised): 5.6 min on 16 vCPUs (Intel Xeon).", "r²SCAN single point with electric field gradients on a coarser k-mesh as a check (18 atoms, 150 k-points, spin-polarised): 14 min on 4 vCPUs (Intel Xeon).", "Together these used 2.4 vCPU-hours."]}}